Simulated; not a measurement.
{"formula": "CuSbS2", "space_group": "Pnma", "property": "effective masses", "method": {"name": "r²SCAN+rVV10 without spin–orbit coupling or phonons, as the bare bands' conductivity masses, averaged over each edge's carriers at 300 K", "program": "The DFT code and BoltzTraP2 26.3.1", "known_error": "In our tests against HSE06 with spin–orbit coupling, r²SCAN's mean masses were 8% off for the electrons of 12 semiconductors and 13% off for the holes of nine, which were mostly too light."}, "notes": ["The layers lie in the ab plane.", "By the lengths of its bonds it only just counts as layered, so the mass within its layers needn't be that of separate sheets.", "A carrier's mass is the harmonic mean over directions.", "The distance to the next band is the least at one k-point, among the states within 0.1 eV of the edge.", "Coordinates of k are in the reciprocal axes of the conventional cell.", "The remaining notes are on the crystal's structure and ground state.", "r²SCAN+rVV10 puts Cu's and Ag's filled d levels too high, so such a compound's gap is typically 0.6 to 1.1 eV too narrow, and can close."], "caution": "Some of these results are doubtful; see the notes after them.", "structure": {"cell": {"a": 6.045, "b": 3.772, "c": 14.41}, "sites": [["Cu", "4c", 0.2458, 0.25, 0.1736], ["Sb", "4c", 0.2738, 0.25, 0.9364], ["S", "4c", 0.1216, 0.25, 0.3224], ["S", "4c", 0.378, 0.25, 0.5986]], "relaxed_in": "r²SCAN+rVV10", "starting_structure": "a measured one from the Crystallography Open Database"}, "values": {"electron_mass_mₑ": 0.6, "electron_masses_by_direction_mₑ": {"along a": 0.49, "along b": 0.55, "along c": 0.91}, "electron_mass_within_layers_mₑ": 0.52, "electron_density_of_states_mass_mₑ": 2.1, "effective_density_of_conduction_states_at_300_K_per_cm3": 7.8e+19, "conduction_bottom_at": "near k = (0.49, 0.47, 0.47)", "distance_to_the_next_conduction_band_eV": 0.0, "hole_mass_mₑ": 2.3, "hole_masses_by_direction_mₑ": {"along b": 2.0, "along a": 2.0, "along c": 3.4}, "hole_mass_within_layers_mₑ": 2.0, "hole_density_of_states_mass_mₑ": 3.1, "effective_density_of_valence_states_at_300_K_per_cm3": 1.4e+20, "valence_top_at": "Γ", "distance_to_the_next_valence_band_eV": 0.0}, "ground_state": {"method": "r²SCAN+rVV10", "program": "dft", "energy_above_hull_meV_per_atom": 2, "magnetic_order": "none"}, "notes_on_the_results": {"notes": ["Two bands meet at the conduction bottom.", "HSE06 puts the valence top at zone-boundary point k = (0, 0, 0.5), so the holes' masses may differ from these.", "The remaining notes are on the crystal's structure and ground state.", "Learned potentials relaxed some other structures of this formula and put them higher, and DFT didn't calculate them, so one may still be lower."]}, "run_times": {"this_property": ["r²SCAN+rVV10 single point with band energies, 6 runs (16 atoms, 30 k-points): from 9 s (bands at 42 k-points) to 27 s (bands at 320 k-points) on 16 vCPUs, summing to 2.0 min.", "r²SCAN+rVV10 single point with band energies (16 atoms, 30 k-points, bands at 1 k-point): 12 s on 4 vCPUs (Intel Xeon).", "BoltzTraP2, band interpolation and Boltzmann transport (16 atoms, 11 bands, 712 irreducible k-points): 26 s on 4 vCPUs (AMD EPYC).", "Together these used 35 vCPU-minutes."]}}